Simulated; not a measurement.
{"formula": "NbCoGa5", "space_group": "P4/mmm", "property": "Bader charges", "method": {"name": "r²SCAN, with Bader's analysis of the density", "program": "our DFT code", "known_error": "In our tests on over 100 crystals, our DFT code's and VASP's mean charges of an element differed by 0.01 e in the median, and by about 0.3 e at most, in perchlorates, where our DFT code's match a calculation with all the electrons."}, "notes": ["Sites are numbered by element in the order of the structure's list, and are given only where an element's atoms differ by 0.05 e or more.", "A Bader charge is not an oxidation state: in a salt it's usually smaller, and in an alloy it also counts how the atoms share the space.", "Our own script averages the atoms' charges, and gives any maximum of the density on a bond between two like atoms of a non-metal or metalloid to those atoms.", "Electrons between the atoms, as in an electride, count as an atom's unless the density has a maximum there.", "The remaining notes are on the crystal's structure and ground state.", "r²SCAN puts the magnetic metals Cr, Fe and Co too low in energy beside many of their compounds, so one that has been made can seem unstable, most of all where that element is among its competing phases."], "values": {"mean_charges_e": {"Nb": 0.83, "Co": -0.55, "Ga": -0.06}, "charges_of_unlike_sites_e": {"Ga1": -0.33, "Ga2": 0.01}, "mean_basin_volumes_Å3": {"Nb": 15.5, "Co": 13.1, "Ga": 15.5}}, "structure": {"cell": {"a": 4.067, "c": 6.417}, "sites": [["Nb", "1a", 0, 0, 0], ["Co", "1b", 0, 0, 0.5], ["Ga", "1c", 0.5, 0.5, 0], ["Ga", "4i", 0, 0.5, 0.2999]], "relaxed_in": "r²SCAN", "starting_structure": "a calculated one from the Alexandria database"}, "ground_state": {"method": "r²SCAN", "program": "our DFT code", "energy_above_hull_meV_per_atom": 76, "magnetic_order": "none"}, "run_times": {"this_property": ["Our DFT code, r²SCAN single point with Bader charges (7 atoms, 810 k-points): 20 s on 4 vCPUs (AMD EPYC)."]}}